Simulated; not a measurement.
{"formula": "LiEu2(CN2)Br3", "space_group": "Fd-3m", "property": "refractive index and optical absorption", "method": {"name": "r²SCAN by independent particles, moved to HSE06's gap, without excitons, local fields, phonons or spin–orbit coupling", "program": "dft", "known_error": "We have no test on magnets, and in our tests on 54 other crystals with direct gaps over 1.2 eV, it missed the refractive index measured below the gap by 3% on average."}, "notes": ["The onsets share the error of HSE06's gap. In our tests on three rock-salt chalcogenides of divalent europium, HSE06's gap was 1 to 1.5 eV narrower than the measured one, and we have no test on its other compounds.", "The remaining notes are on the crystal's structure and ground state.", "r²SCAN can make the volume of a compound of divalent Eu 5% too small.", "r²SCAN puts europium's filled 4f states too high, so the real gap may be much wider than r²SCAN's.", "r²SCAN can choose the wrong magnetic order, or give one to a crystal that really has none."], "caution": "Some of these results are doubtful; see the notes after them.", "structure": {"origin_choice": 2, "cell": {"a": 14.504}, "sites": [["Li", "16c", 0, 0, 0], ["Eu", "32e", 0.2781, 0.2781, 0.2781], ["C", "16d", 0.5, 0.5, 0.5], ["N", "32e", 0.4512, 0.4512, 0.4512], ["Br", "48f", 0.3224, 0.125, 0.125]], "relaxed_in": "r²SCAN", "starting_structure": "a calculated one from the Materials Project"}, "values": {"refractive_index_at_long_wavelengths": 1.92, "electronic_permittivity": 3.68, "refractive_index_at_589_nm": 1.98, "abbe_number": 18, "onset_of_direct_absorption_at_1_per_μm_eV": 3.15, "onset_above_band_gap_eV": 0.05, "onset_of_direct_absorption_at_10_per_μm_eV": 3.72, "direct_absorption_at_589_nm_per_μm": 0, "efficiency_of_an_ideal_solar_cell_0.5_μm_thick_by_direct_absorption_percent": 3.0}, "ground_state": {"method": "r²SCAN", "program": "dft", "energy_above_hull_meV_per_atom": 0, "magnetic_order": "ferromagnetic"}, "notes_on_the_results": {"notes": ["Every transition is moved up by 1.85 eV, which makes the least direct gap 3.13 eV, as in HSE06. The band gap in HSE06 is 3.10 eV, and without phonons nothing is absorbed between the two.", "The transition across r²SCAN's least direct gap, at Γ, is weak: its Kane energy 2|p|²/m is 0.24 eV, as a mean over polarisations. Several states lie at each end, and the Kane energy is summed over those at one end. No transition at that point up to 3.0 eV higher has a mean Kane energy of 1 eV.", "Up to 10 eV, the mean ε₂, smoothed, has peaks of 1.8 at 3.9 eV and 6.9 at 9.0 eV.", "Sunlight (AM1.5G) offers 1.3 mA/cm² above the band gap of 3.10 eV, of which a film 500 nm thick on a mirror, with no reflection at its front, absorbs 1.2. With only the radiative loss of a perfect absorber with that gap, a film's efficiency would be 3.0%. That is as uncertain as the absorption near the edge.", "The shift exceeds the gap that it corrects, so the strength of the absorption near the edge is uncertain. Where that absorption is strong, the index is uncertain too, even at long wavelengths. In a magnet one shift for all transitions is crude, and those within an ion's own shell, which colour many such crystals, are missing. r²SCAN misplaces the f levels of Eu, so the transitions from or to them are unreliable."]}, "run_times": {"this_property": ["HSE06 single point with band energies (36 atoms, 2×2×2 k-mesh, bands at 1 k-point, spin-polarised): 3.7 min on 16 vCPUs (Intel Xeon).", "r²SCAN single point with independent-particle optics, 2 runs (36 atoms, 4×4×4 k-mesh, spin-polarised): 85 s (1 k-point for the optics, 147 empty bands) and 16 min (240 empty bands) on 16 vCPUs (AMD EPYC).", "Together these used 5.7 vCPU-hours."]}}